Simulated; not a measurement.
{"molecule": "Mo(CO)4(NH3)", "what": "How amminetetracarbonylmolybdenum ionises, takes up an electron and breaks into ions, in the gas", "formula": "C4H3MoNO4", "ligands": {"CO": "carbonyl", "NH3": "ammine"}, "about": "Each species is calculated as one molecule in vacuum, in its lowest form found. Molecules are chosen to fill series, and some have never been made.", "series": ["The ions of M(CO)4(NH3), in the gas", "The ions of Mo(CO)4L (L neutral), in the gas", "The ions of Mo(CO)ₙ(NH3), in the gas", "Ions by the loss of CO from M(CO)4(NH3), in the gas", "Ions by the loss of CO from Mo(CO)4L (L neutral), in the gas", "Ions by the loss of CO from Mo(CO)ₙ(NH3), in the gas", "Ions by the loss of NH3 from M(CO)4(NH3), in the gas", "Ions by the loss of L from Mo(CO)4L (L neutral), in the gas", "Ions by the loss of NH3 from Mo(CO)ₙ(NH3), in the gas"], "method": {"program": "PySCF 2.15.1, with density fitting. Our own code converges most of its orbitals, by direct minimisation, moves the atoms, and does some of its sums in a faster order.", "structures": "Relaxed in ωB97X-D3(BJ) and def2-TZVP (def2-SVP on C and H past 12 atoms), with core potentials beyond Kr, and with diffuse s and p functions for an anion. Differences of its forces gave the harmonic vibrations. Hirshfeld's charges and spins rest on spherical, spin-restricted Hartree–Fock atoms in their ground configurations, with fractional fillings.", "search": "A neutral's shapes, conformers and spins were searched with the learned potential OrbMol-v2, and then with DFT. Each ion was relaxed in its likely spins, first in def2-SVP, from the neutral's structure, from forms that the potential proposed and, with up to 8 atoms, from stretched and bent ones. It's the lowest form that any start reached, even if its bonds changed. Other isomers weren't searched for, and may lie lower.", "energies": "Differences of single points on those structures, with all electrons and scalar relativity (X2C), in x2c-TZVPPall with diffuse s, p and d functions (on H, x2c-TZVPall with a diffuse s). Each electronic state is the lowest found in ωB97X-D3(BJ), and the other methods start from it. Open shells are unrestricted, and so is a singlet where that was found to lower it. The main method is ωB97M-V, whose VV10 term is added after convergence, and B2GP-PLYP is a double hybrid. Each species has the spin that is lowest in ωB97M-V, unless all three other functionals put another lower. PBE0, and r²SCAN more so, tend to spread a hole or an extra electron too widely, which makes such ions too stable. An anion counts only if it holds its electron, in ωB97M-V and at its own structure, since the energy of one that doesn't depends on the basis.", "shared_terms": "Every method's value includes the same spin–orbit shift, from two-component X2C with Boettger's screening, in a split-valence basis, with 30% exact and 70% non-collinear Slater exchange, whose spin part is scaled where a transition metal's spin would otherwise change. In tests that scaling itself lowered a state by up to 0.14 eV (2% of an ionisation energy), and which states had it isn't recorded. The shift can also miss much of a degenerate level's lowering, which matters most in small radicals of heavy metals. Adiabatic values and thresholds are for 0 K, with the same unscaled zero-point energies. Vertical ones have none. An affinity is positive where the anion lies below the neutral.", "neutrals_whose_search_was_refined_in_PBE0-D3(BJ)_in_dft": ["Mo(CO)4(NH3)", "CO", "Mo(CO)4", "NH3"]}, "checks_against_measurements": ["On 24 measured vertical ionisation energies of transition metals' compounds (d⁰ and d¹⁰ halides and oxides, metallocenes and two carbonyls), ωB97M-V is off by a mean of 0.22 eV (2.3%), which passes the limit of 5% that was set beforehand, as do its trends. It had no case like this one, so this counts as unchecked.", "On 23 measured adiabatic ionisation energies of transition metals' compounds (small oxides, carbonyls, Cp compounds and three monofluorides), ωB97M-V is off by a mean of 0.22 eV (2.9%), which passes the limit of 5% that was set beforehand, as do its trends. It had no case like this one, so this counts as unchecked.", "On 36 measured adiabatic electron affinities of transition metals' compounds (mostly oxides and carbonyls, with only two halides), ωB97M-V is off by a mean of 0.20 eV (9.8%), which passes the limit of 12% that was set beforehand, as do its trends. It had no case like this one, so this counts as unchecked.", "On 14 measured vertical detachment energies (two thirds of them of metal halides' closed-shell anions), ωB97M-V is off by a mean of 0.13 eV (2.7%), but that is too few to judge. It gave no value for 1 more. Its mean signed error is -2.0%, and its largest is 0.22 eV. Its differences between related molecules are 17% off, and 5 of the 5 that are clearly not zero have the right sign. The other methods' mean errors are PBE0-D3(BJ) 11.1% on 14, r²SCAN-D4 15.0% on 14, B2GP-PLYP-D3(BJ) 5.4% on 14, CCSD(T) 1.2% on 14.", "On 16 measured thresholds of dissociative ionisation (of halomethanes, three hydrides and three carbonyls), ωB97M-V is off by a mean of 0.25 eV (2.1%), which passes the limit of 3% that was set beforehand, as do its trends. It had no case like this one, so this counts as unchecked.", "Vertical affinities and the other thresholds have no check of their own."], "check_of_the_search": "120 of these molecules, of up to 25 atoms, were drawn at random and calculated again from other starts, with twice the search. Of 63 main-group ones, 59 kept their ionisation energies and adiabatic affinity within 0.05 eV (about 0.5% of an ionisation energy), and in 1 a value changed by over 0.2 eV or only one search found the ion. Of 57 with a transition metal, 54 kept their ionisation energies and adiabatic affinity within 0.05 eV (about 0.5% of an ionisation energy), and in none a value changed by over 0.2 eV or only one search found the ion.", "check_in_a_second_code": "Psi4 1.11 repeated ωB97M-V's single points for 56 small molecules drawn at random, from its own first guess and with no search for the electronic state. Of 99 adiabatic ionisation energies and affinities, 88 agree within 0.02 eV (about 0.2% of an ionisation energy, or 1% of an affinity), and 9 differ by over 0.1 eV. In 8 of those Psi4's total energies are the higher, as they would be if it stopped in a higher state. The median difference is 0.3 meV. ", "doubts": ["Some of these results are doubtful; see the notes after them."], "ionisation": {"vertical_ionisation_energy": {"eV": {"ωB97M-V": 7.38, "PBE0-D3(BJ)": 7.64, "r²SCAN-D4": 7.74, "B2GP-PLYP-D3(BJ)": 7.79}, "agreement": "They agree on its sign, and span 0.41 eV (6% of ωB97M-V's).", "of_which_eV": {"spin–orbit": -0.01}}, "adiabatic_ionisation_energy": {"eV": {"ωB97M-V": 7.04, "PBE0-D3(BJ)": 7.42, "r²SCAN-D4": 7.58, "B2GP-PLYP-D3(BJ)": 7.59}, "agreement": "They agree on its sign, and span 0.55 eV (8% of ωB97M-V's).", "of_which_eV": {"zero-point": -0.01, "spin–orbit": 0.0}}, "the_ion's_relaxation_from_the_neutral's_structure_in_ωB97M-V_eV": -0.34, "the_orbital_that_is_emptied_in_ωB97M-V": {"percent_on": {"Mo 4d": 64, "O 2p": 20, "C 2p": 12}, "rms_radius_Å": 1.7, "without_that_electron_it_is_a": "doublet"}}, "attachment": {"vertical_electron_affinity": {"eV": {"ωB97M-V": 0.79, "PBE0-D3(BJ)": 0.96, "r²SCAN-D4": 1.02, "B2GP-PLYP-D3(BJ)": 0.94}, "agreement": "They agree on its sign, and span 0.23 eV (29% of ωB97M-V's).", "of_which_eV": {"spin–orbit": 0.0}}, "adiabatic_electron_affinity": {"eV": {"ωB97M-V": 0.95, "PBE0-D3(BJ)": 1.14, "r²SCAN-D4": 1.27, "B2GP-PLYP-D3(BJ)": 1.11}, "agreement": "They agree on its sign, and span 0.32 eV (34% of ωB97M-V's).", "of_which_eV": {"zero-point": 0.04, "spin–orbit": 0.0}}, "anion's_vertical_detachment_energy": {"eV": {"ωB97M-V": 1.26, "PBE0-D3(BJ)": 1.41, "r²SCAN-D4": 1.45, "B2GP-PLYP-D3(BJ)": 1.35}, "agreement": "They agree on its sign, and span 0.19 eV (15% of ωB97M-V's).", "of_which_eV": {"spin–orbit": 0.0}}, "the_ion's_relaxation_from_the_neutral's_structure_in_ωB97M-V_eV": -0.12, "the_extra_electron's_orbital_in_the_relaxed_anion_in_ωB97M-V": {"percent_on": {"C 2p": 41, "Mo 4d": 23, "O 2p": 15, "Mo 5s": 6, "C 2s": 4, "beyond the free atoms' filled and partly filled shells": 10}, "rms_radius_Å": 2.3, "without_that_electron_it_is_a": "singlet"}}, "breaking": {"a_threshold_is": "The least energy that an electron has to bring, for two parts at rest in their lowest forms. An ion can appear later than that, since no barrier or rate of breaking is calculated, and attachment happens only at the molecule's resonances, which aren't calculated either. A negative threshold means that the step gives out energy. To break a bond into neutrals or an ion pair, an electron usually has to excite the molecule first, which can take several eV more than the energy given. Only the breaks that are listed were calculated, and another, such as one within a ligand or the loss of H2 or HX, may need less.", "breaks": [{"parts": [{"species": "Mo(CO)3(NH3)", "name": "amminetricarbonylmolybdenum", "spins": {"Mo(CO)3(NH3)": "singlet", "Mo(CO)3(NH3)⁺": "doublet", "Mo(CO)3(NH3)⁻": "doublet"}, "in_ωB97M-V_eV": {"adiabatic ionisation energy": 6.9, "adiabatic electron affinity": 0.6}}, {"species": "CO", "name": "carbon monoxide", "spins": {"CO": "singlet", "CO⁺": "doublet"}, "in_ωB97M-V_eV": {"adiabatic ionisation energy": 14.21}, "notes": ["No form of CO⁻ was found that holds its electron and lies less than 1 eV above CO, in ωB97X-D3(BJ) and without zero-point energy."]}], "thresholds": [{"bond dissociation energy at 0 K": "Mo(CO)4(NH3) → Mo(CO)3(NH3) + CO", "eV": {"ωB97M-V": 1.44, "PBE0-D3(BJ)": 1.66, "r²SCAN-D4": 1.73, "B2GP-PLYP-D3(BJ)": 1.62}, "agreement": "They agree on its sign, and span 0.29 eV (20% of ωB97M-V's).", "of_which_eV": {"zero-point": -0.07, "spin–orbit": 0.0}}, {"dissociative ionisation": "e⁻ + Mo(CO)4(NH3) → Mo(CO)3(NH3)⁺ + CO + 2 e⁻", "eV": {"ωB97M-V": 8.34, "PBE0-D3(BJ)": 8.9, "r²SCAN-D4": 9.1, "B2GP-PLYP-D3(BJ)": 9.05}, "agreement": "They agree on its sign, and span 0.76 eV (9% of ωB97M-V's).", "of_which_eV": {"zero-point": -0.08, "spin–orbit": 0.0}, "dissociation_energy_of_Mo(CO)4(NH3)⁺_into_these_in_ωB97M-V_eV": 1.31}, {"dissociative ionisation": "e⁻ + Mo(CO)4(NH3) → Mo(CO)3(NH3) + CO⁺ + 2 e⁻", "eV": {"ωB97M-V": 15.66, "PBE0-D3(BJ)": 15.64, "r²SCAN-D4": 15.57, "B2GP-PLYP-D3(BJ)": 15.65}, "agreement": "They agree on its sign, and span 0.09 eV (1% of ωB97M-V's).", "of_which_eV": {"zero-point": -0.06, "spin–orbit": 0.0}, "dissociation_energy_of_Mo(CO)4(NH3)⁺_into_these_in_ωB97M-V_eV": 8.62}, {"dissociative attachment": "e⁻ + Mo(CO)4(NH3) → Mo(CO)3(NH3)⁻ + CO", "eV": {"ωB97M-V": 0.84, "PBE0-D3(BJ)": 0.83, "r²SCAN-D4": 0.84, "B2GP-PLYP-D3(BJ)": 0.78}, "agreement": "They agree on its sign, and span 0.06 eV (7% of ωB97M-V's).", "of_which_eV": {"zero-point": -0.1, "spin–orbit": 0.0}, "dissociation_energy_of_Mo(CO)4(NH3)⁻_into_these_in_ωB97M-V_eV": 1.79}, {"ion pair": "e⁻ + Mo(CO)4(NH3) → Mo(CO)3(NH3)⁻ + CO⁺ + e⁻", "eV": {"ωB97M-V": 15.06, "PBE0-D3(BJ)": 14.81, "r²SCAN-D4": 14.67, "B2GP-PLYP-D3(BJ)": 14.81}, "agreement": "They agree on its sign, and span 0.39 eV (3% of ωB97M-V's).", "of_which_eV": {"zero-point": -0.09, "spin–orbit": 0.0}}]}, {"parts": [{"species": "Mo(CO)4", "name": "tetracarbonylmolybdenum", "spins": {"Mo(CO)4": "singlet"}, "notes": ["Its ions weren't calculated here."]}, {"species": "NH3", "name": "ammonia", "spins": {"NH3": "singlet", "NH3⁺": "doublet"}, "in_ωB97M-V_eV": {"adiabatic ionisation energy": 10.12}, "notes": ["No form of NH3⁻ was found that holds its electron and lies less than 1 eV above NH3, in ωB97X-D3(BJ) and without zero-point energy."]}], "thresholds": [{"bond dissociation energy at 0 K": "Mo(CO)4(NH3) → Mo(CO)4 + NH3", "eV": {"ωB97M-V": 1.22, "PBE0-D3(BJ)": 1.27, "r²SCAN-D4": 1.28, "B2GP-PLYP-D3(BJ)": 1.36}, "agreement": "They agree on its sign, and span 0.14 eV (11% of ωB97M-V's).", "of_which_eV": {"zero-point": -0.1, "spin–orbit": 0.0}}, {"dissociative ionisation": "e⁻ + Mo(CO)4(NH3) → Mo(CO)4 + NH3⁺ + 2 e⁻", "eV": {"ωB97M-V": 11.34, "PBE0-D3(BJ)": 11.29, "r²SCAN-D4": 11.22, "B2GP-PLYP-D3(BJ)": 11.41}, "agreement": "They agree on its sign, and span 0.19 eV (2% of ωB97M-V's).", "of_which_eV": {"zero-point": -0.15, "spin–orbit": 0.0}, "dissociation_energy_of_Mo(CO)4(NH3)⁺_into_these_in_ωB97M-V_eV": 4.3}]}], "notes": ["Some or all of the channels that give an ion of Mo(CO)4 are missing here, and they may need much less than those given."]}, "structures": [{"species": "Mo(CO)4(NH3)", "spin": "singlet", "in_ωB97X-D3(BJ)": {"parts": [{"part": "Mo", "count": 1, "Hirshfeld_charge_e": 0.28}, {"part": "CO", "count": 2, "distances_Å": {"Mo–C": 2.043}, "Hirshfeld_charge_e": -0.09}, {"part": "CO", "count": 1, "distances_Å": {"Mo–C": 1.92}, "Hirshfeld_charge_e": -0.18}, {"part": "CO", "count": 1, "distances_Å": {"Mo–C": 1.962}, "Hirshfeld_charge_e": -0.16}, {"part": "NH3", "count": 1, "distances_Å": {"Mo–N": 2.333}, "Hirshfeld_charge_e": 0.24}], "angles_degrees": {"C–Mo–C": [87, 88, 172], "C–Mo–N": [93, 104, 168]}, "zero_point_energy_eV": 1.948, "atoms_Å": "Mo 0.000 0.000 0.000; C -0.810 1.835 -0.386; O -1.370 2.807 -0.622; C 0.567 -1.935 0.325; O 0.770 -3.053 0.481; C -1.694 -0.473 0.770; O -2.713 -0.754 1.245; C -0.716 -0.589 -1.730; O -1.136 -0.936 -2.747; N 1.241 0.791 1.810; H 1.500 1.771 1.769; H 0.604 0.686 2.595; H 2.075 0.259 2.035"}}, {"species": "Mo(CO)4(NH3)⁺", "spin": "doublet", "⟨S²⟩_in_ωB97M-V": 0.75, "spins_relaxed": ["doublet", "quartet"], "starts_relaxed": {"by the learned potential": 40, "by DFT": 6}, "in_ωB97X-D3(BJ)": {"parts": [{"part": "Mo", "count": 1, "Hirshfeld_charge_e": 0.45, "Hirshfeld_spin": 0.73}, {"part": "CO", "count": 1, "distances_Å": {"Mo–C": 1.996}, "Hirshfeld_charge_e": 0.05, "Hirshfeld_spin": 0.12}, {"part": "CO", "count": 1, "distances_Å": {"Mo–C": 2.068}, "Hirshfeld_charge_e": 0.08, "Hirshfeld_spin": 0.11}, {"part": "CO", "count": 1, "distances_Å": {"Mo–C": 2.091}, "Hirshfeld_charge_e": 0.06, "Hirshfeld_spin": 0.01}, {"part": "CO", "count": 1, "distances_Å": {"Mo–C": 2.073}, "Hirshfeld_charge_e": 0.05, "Hirshfeld_spin": 0.01}, {"part": "NH3", "count": 1, "distances_Å": {"Mo–N": 2.275}, "Hirshfeld_charge_e": 0.31, "Hirshfeld_spin": 0.02}], "angles_degrees": {"C–Mo–C": [85, 87, 89, 91, 95, 180], "C–Mo–N": [90, 101, 172]}, "zero_point_energy_eV": 1.941, "atoms_Å": "Mo 0.000 0.000 0.000; C 1.095 -0.312 -1.639; O 1.702 -0.489 -2.583; C 0.719 1.939 -0.022; O 1.120 2.997 -0.042; C 1.534 -0.498 1.332; O 2.390 -0.743 2.030; C -1.524 0.502 -1.312; O -2.319 0.783 -2.069; N -0.944 -2.049 0.294; H -0.247 -2.781 0.156; H -1.308 -2.202 1.235; H -1.707 -2.266 -0.343"}}, {"species": "Mo(CO)4(NH3)⁻", "spin": "doublet", "⟨S²⟩_in_ωB97M-V": 0.77, "spins_relaxed": ["doublet", "quartet"], "starts_relaxed": {"by the learned potential": 22, "by DFT": 3}, "in_ωB97X-D3(BJ)": {"parts": [{"part": "Mo", "count": 1, "Hirshfeld_charge_e": 0.09, "Hirshfeld_spin": 0.38}, {"part": "CO", "count": 2, "distances_Å": {"Mo–C": 2.024}, "Hirshfeld_charge_e": -0.32, "Hirshfeld_spin": 0.27}, {"part": "CO", "count": 1, "distances_Å": {"Mo–C": 1.92}, "Hirshfeld_charge_e": -0.34, "Hirshfeld_spin": -0.02}, {"part": "CO", "count": 1, "distances_Å": {"Mo–C": 1.944}, "Hirshfeld_charge_e": -0.3, "Hirshfeld_spin": 0.05}, {"part": "NH3", "count": 1, "distances_Å": {"Mo–N": 2.358}, "Hirshfeld_charge_e": 0.18, "Hirshfeld_spin": 0.04}], "angles_degrees": {"C–Mo–C": [88, 90, 96, 168], "C–Mo–N": [89, 98, 174]}, "zero_point_energy_eV": 1.905, "atoms_Å": "Mo 0.000 0.000 0.000; C -0.328 1.364 -1.458; O -0.541 2.175 -2.273; C -0.744 1.051 1.425; O -1.242 1.674 2.287; C 0.502 -1.588 1.150; O 0.763 -2.490 1.847; C -1.773 -0.748 -0.280; O -2.847 -1.186 -0.427; N 2.224 0.765 0.169; H 2.854 0.218 -0.403; H 2.512 0.692 1.137; H 2.279 1.735 -0.116"}}], "notes_on_the_results": {"doubts": ["ωB97M-V lies 0.56 eV outside the other functionals' range for e⁻ + Mo(CO)4(NH3) → Mo(CO)3(NH3)⁺ + CO + 2 e⁻ (and over 0.3 eV for the adiabatic ionisation energy), so the main value is unsure. In smaller compounds of transition metals where it did so, CCSD(T) usually lay towards the others."]}, "run_times": ["ωB97X-D3(BJ) relaxations of a neutral species, with its vibrations, and its single points in four functionals and with spin–orbit coupling, and its ions at that structure, its Hartree–Fock orbitals and its dipole in small fields, in PySCF, 2 runs (11 to 13 atoms): 1,526 to 1,595 s each on 8 vCPUs (AMD EPYC, Intel Xeon).", "search over the ions' shapes, conformers and spins, with the learned potential OrbMol-v2, 3 runs (4 to 13 atoms): 15 to 83 s each on 4 vCPUs (AMD EPYC).", "ωB97X-D3(BJ) relaxations of a cation, with its vibrations, and its single points in four functionals and with spin–orbit coupling, in PySCF, 2 runs (11 to 13 atoms): 1,525 to 1,912 s each on 8 vCPUs (AMD EPYC, Intel Xeon).", "ωB97X-D3(BJ) relaxations of an anion, with its vibrations, and its single points in four functionals and with spin–orbit coupling, in PySCF, 2 runs (11 to 13 atoms): 1,672 to 2,548 s each on 8 vCPUs (Intel Xeon).", "search over shapes, conformers and spins, with the learned potential OrbMol-v2 (11 atoms): 34 s on 4 vCPUs (AMD EPYC).", "ωB97X-D3(BJ) relaxations of a neutral species, with its vibrations, and its single points in four functionals and with spin–orbit coupling, and its ions at that structure, its Hartree–Fock orbitals and its dipole in small fields, in PySCF, 2 runs (2 to 4 atoms): 21 to 23 s each on 4 vCPUs (AMD EPYC).", "ωB97X-D3(BJ) relaxations of a cation, with its vibrations, and its single points in four functionals and with spin–orbit coupling, in PySCF, 2 runs (2 to 4 atoms): 26 to 30 s each on 4 vCPUs (AMD EPYC).", "ωB97X-D3(BJ) relaxations of an anion, in PySCF, 2 runs (2 to 4 atoms): 14 to 21 s each on 4 vCPUs (AMD EPYC).", "ωB97X-D3(BJ) relaxations of a neutral species, with its vibrations, and its single points in four functionals and with spin–orbit coupling, in PySCF (9 atoms): 640 s on 8 vCPUs (AMD EPYC)."]}